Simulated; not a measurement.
{"formula": "Ba4B11O20F", "space_group": "Cmc2_1", "property": "relaxed structure and ground state", "method": {"name": "optB88-vdW", "program": "VASP 6.6.1", "in_general": "The crystal is relaxed with density functional theory in VASP, a plane-wave PAW code, using optB88-vdW, a nonlocal van der Waals functional, with spin. DFT starts from a learned potential's guess (PET-MAD or PET-OMat) where that lies near the starting structure, and from the starting structure too where the guess goes far. A few collinear magnetic orders are tried wherever a moment survives, and the relaxation keeps the starting symmetry unless such an order lowers it. All this is at 0 K, for perfectly ordered crystals, without zero-point energy, spin–orbit coupling or a Hubbard U. VASP gives the energies, forces and stresses, and our own optimiser moves the atoms and the cell, with the stress corrected for the finite cutoff."}, "structure": {"cell": {"a": 18.9, "b": 10.707, "c": 8.636}, "sites": [["Ba", "4a", 0, 0.088, 0], ["Ba", "4a", 0, 0.3229, 0.3791], ["Ba", "8b", 0.1734, 0.2517, 0.7153], ["B", "4a", 0, 0.3294, 0.7879], ["B", "8b", 0.0652, 0.4212, 0.0197], ["B", "8b", 0.1474, 0.2564, 0.1136], ["B", "8b", 0.1626, 0.1013, 0.3259], ["B", "8b", 0.1793, 0.0331, 0.0591], ["B", "8b", 0.1903, 0.4704, 0.0365], ["O", "4a", 0, 0.2389, 0.6786], ["O", "4a", 0, 0.4817, 0.0624], ["O", "8b", 0.0632, 0.3719, 0.8557], ["O", "8b", 0.0795, 0.3169, 0.1245], ["O", "8b", 0.1227, 0.483, 0.5267], ["O", "8b", 0.1411, 0.1448, 0.0132], ["O", "8b", 0.1523, 0.0803, 0.4809], ["O", "8b", 0.1669, 0.0025, 0.2255], ["O", "8b", 0.1706, 0.2217, 0.274], ["O", "8b", 0.203, 0.343, 0.0479], ["O", "8b", 0.2442, 0.4439, 0.5341], ["F", "4a", 0, 0.0858, 0.2976]], "relaxed_in": "optB88-vdW", "starting_structure": "a measured one from the Crystallography Open Database", "before_relaxation": {"space_group": "Cmc2_1", "cell": {"a": 18.811, "b": 10.715, "c": 8.603}, "sites": [["Ba", "4a", 0, 0.0865, 0], ["Ba", "4a", 0, 0.3266, 0.3717], ["Ba", "8b", 0.1743, 0.2508, 0.7132], ["B", "4a", 0, 0.3301, 0.7835], ["B", "8b", 0.0645, 0.4166, 0.0134], ["B", "8b", 0.1469, 0.2542, 0.1118], ["B", "8b", 0.1617, 0.0993, 0.3238], ["B", "8b", 0.1805, 0.0322, 0.059], ["B", "8b", 0.1903, 0.4664, 0.0361], ["O", "4a", 0, 0.2413, 0.6697], ["O", "4a", 0, 0.4785, 0.0554], ["O", "8b", 0.0621, 0.3686, 0.8509], ["O", "8b", 0.079, 0.3133, 0.1162], ["O", "8b", 0.1223, 0.4896, 0.5211], ["O", "8b", 0.143, 0.1431, 0.0106], ["O", "8b", 0.1534, 0.0794, 0.4788], ["O", "8b", 0.1665, 0.0025, 0.2238], ["O", "8b", 0.168, 0.2201, 0.2725], ["O", "8b", 0.2033, 0.3413, 0.0495], ["O", "8b", 0.2431, 0.4474, 0.5357], ["F", "4a", 0, 0.0881, 0.2976]]}}, "values": {"volume_Å3_per_atom": 12.14, "density_g_per_cm3": 3.83, "formation_energy_eV_per_atom": -2.908, "band_gap_eV": 4.99, "least_direct_gap_eV": 4.99, "magnetic_order": "none"}, "measured": ["Measured at an unlisted temperature: a = 18.811 Å, b = 10.715 Å and c = 8.603 Å (Wu et al., Journal of the American Chemical Society, 2013; COD 4119492). The relaxed volume is 0.8% larger. In the measured cell, the relaxed fractional coordinates put every atom within 0.08 Å of its measured place."], "notes_on_the_results": {"notes": ["Relaxed Ba₄B₁₁O₂₀F: space group Cmc2_1, 72 atoms in the primitive cell, 12.14 Å³ per atom, 3.83 g/cm³", "Neighbours: Ba1 has 2 F at 2.55 and 2.57 Å and 5 O (2 at 2.74, 2 at 3.07 and 1 at 3.21 Å) [4 more O at 3.40 to 3.50 Å]. Ba2 has 7 O (4 at 2.62 to 2.74 and 3 at 3.15 to 3.22 Å) and 1 F at 2.63 Å [4 more O at 3.49 to 3.52 Å]. Ba3 has 10 O at 2.73 to 3.30 Å [2 more O at 3.79 to 3.83 Å]. B1, B4 and B6 have 3 O at 1.35 to 1.41 Å. B2, B3 and B5 have 4 O at 1.44 to 1.51 Å. O1 has 1 B at 1.35 Å and 4 Ba (1 at 2.74, 1 at 3.21 and 2 at 3.30 Å). O2, O3, O7, O8 and O11 have 2 B at 1.37 to 1.51 Å (117 to 128° apart) and 1 Ba at 2.62 to 2.91 Å. O4 has 2 B at 1.44 and 1.46 Å (118° apart) and 2 Ba at 2.66 and 3.07 Å. O5 and O10 have 2 B at 1.37 to 1.51 Å (115 to 121° apart) and 2 Ba at 2.93 to 3.15 Å. O6 has 2 B at 1.45 and 1.48 Å (118° apart) and 2 Ba at 2.74 and 2.88 Å. O9 has 2 B at 1.37 and 1.50 Å (120° apart) and 1 Ba at 3.01 Å. F has 3 Ba (1 at 2.55, 1 at 2.57 and 1 at 2.63 Å). The shortest Ba–B distance is 3.17 Å.", "DFT ends in this structure both from the starting structure and from a learned potential's guess.", "Formation energy: −2.908 eV per atom, from bcc Ba (space group Im-3m), α-rhombohedral B (space group R-3m), O₂ molecules and F₂ molecules.", "Magnetism: no moments survive from a start with parallel spins.", "Band gap (optB88-vdW): 4.99 eV, direct, at Γ. The valence bands are as high at a point near k = (0, 0, 0.3), to within 0.01 eV. Here k is in the reciprocal axes of the conventional cell."]}, "run_times": {"this_calculation": ["The learned potential PET-MAD, first guess at the structure, which DFT may not use (72 atoms): 32 s on 4 vCPUs (AMD EPYC).", "VASP, optB88-vdW single point, 3 runs (72 atoms): from 6.5 min (9 k-points, spin-polarised, light settings) to 12 min (36 k-points) on 32 vCPUs (AMD EPYC), summing to 27 min.", "The learned potential PET-OMat, finite-difference Hessian to precondition DFT's relaxation, 2 runs (72 atoms): 31 to 38 s each on 4 vCPUs.", "VASP, optB88-vdW relaxation, 2 runs (72 atoms, 6 steps): 25 min (9 k-points) and 28 min (6 k-points) on 32 vCPUs (AMD EPYC).", "VASP, optB88-vdW single point with band energies (72 atoms, 16 k-points, bands at 51 k-points): 33 min on 32 vCPUs (AMD EPYC).", "Together these used 60 vCPU-hours."]}}